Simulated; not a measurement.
{"material": "amorphous SiO₂/largely crystalline HfO₂ with an oxide layer of Dy, at 3.6×10¹⁴ cations/cm²", "family": "thinner and thicker dipole layers between amorphous silica and largely crystalline hafnia", "design": {"dopant": "Dy", "codopant": null, "share": 50, "cations": 4}, "added_cations_1e14_per_cm2": {"Dy": 3.63}, "method": "Learned potentials made this structure. NEP89 quenched the two films, and PET-MAD relaxed them, and then, with every mass set to 25 u, melted the middle of the stack at 5000 K, held it at 3200 K for 4.5 ps, cooled it to 1400 K in 9 ps and then to 100 K, and relaxed it. r²SCAN in our DFT code at 500 eV (PAW, Γ point, dipole correction) then relaxed it for up to 12 steps, towards 0.12 eV/Å. Atoms tagged 0 stayed where the potentials put them, and those tagged 2 moved as one body. The undoped stacks' and crystalline oxides' values were calculated beforehand in our DFT code, with the same PAW files. A threshold shift is the vacuum step of a blank, which is the same stack with a layer of HfO₂, less this stack's. The learned potential is poor for open 4f shells, so it melted Y in place of Dy, and only the DFT relaxation tells the two apart. There Dy is trivalent, with its 4f electrons held in the core, so their levels are left out of the gap. The blank's layer has as many cations as this one. What HSE06 adds to the blank is taken from a blank with eight. No cell was tested for whether bonds still join the silica to the hafnia.", "check_against_measurements": "At this dose the method failed its check. With La, Al and Y, mean shifts from the blank were 0.165 V off, where predicting no shift gives 0.166, though the three came out in the measured order. From the stack with no layer, which wasn't the check's zero, they were 0.05 V off. The measured values were interpolated or scaled from other doses, and the other elements and quantities are unchecked at this one. Measured with Dy alone, in other stacks: about −0.25 V from a 1 nm cap, of which an unknown share reached the interface (Van Elshocht et al., Journal of Vacuum Science and Technology B 27, 209, 2009).", "limits": "There is no silicon channel, gate metal or fixed charge, and the layer was put at the interface by hand. The potentials have no explicit long-range electrostatics. PET-MAD's energies favour large dipoles more than r²SCAN's do, so it probably exaggerates differences between layers. The slab's free faces can set its gap. The melt's height is fixed by an assumed volume for each oxide, which the added thickness mostly repeats.", "note": "This is one small glass. Its step scatters from glass to glass by 0.6 to 1.2 V, depending on the layer, so only the mean of many is a prediction. A state's shares are as our DFT code divides it among the atoms, and another division would give other shares.", "caution": "Some of these results are doubtful; see the notes after them.", "zero_of_the_shifts": "The blank only adds HfO₂ to HfO₂, which should shift nothing, yet its vacuum step lies 0.21 ± 0.05 V from that of the stack with no layer, for an unknown cause. So the zero of these shifts is unsure by about that much, and those from the blank were mostly more negative than the measured ones. This layer's mean shift is negative from the blank and positive from the stack with no layer, so the calculation doesn't show which way it moves a threshold.", "threshold_shift_of_all_cells_V": {"mean": -0.096, "standard_error": 0.072, "cells": 127, "mean_from_the_stack_with_no_layer": 0.116}, "r2SCAN": {"vacuum_step_hafnia_less_silica_eV": -1.838, "slab_gap_eV": 3.66, "highest_filled_state_shares": {"O": 0.96, "Si": 0.03, "Hf": 0.0, "Dy": 0.01}, "lowest_empty_state_shares": {"O": 0.41, "Si": 0.0, "Hf": 0.59, "Dy": 0.0}, "threshold_shift_V": 0.242, "largest_force_left_eV_per_angstrom": 0.1, "dopants": {"Dy": {"effective_coordination_number": 4.25, "oxygen_bond_angstrom": 2.187, "share_of_its_oxygens_on_Si": 0.53, "share_of_its_oxygens_on_Hf": 0.65}}, "Si_O_Si_bridges": 40, "oxygens_on_one_Si": 16, "O_O_bonds": 0}, "structure_from_the_learned_potentials": {"cell_angstrom": [10.5, 10.5, 28.0], "elements": "O O Si O O O O O O Si Si O Si Si Si O O O Si O O O Si O O O Si Si O O Si O O O Si O Si O O Si O O O O O Si O Si O Si Si O O Si Si Si O O O O O Si O O O O Si Si O O O O Hf O O Hf Hf O O Hf O O O Hf O O O O O O O O O Hf O O O Hf Hf O O Hf O Hf O O Hf O Hf O Hf O O O Hf O Hf Hf O O O O O Hf Hf O Hf Hf Hf Hf O O O O O O Hf O O O O Hf O O O Dy O Dy O O O Dy O Dy", "tags": "0111101110000010111110111110000101101110001000100110001101101110110101012112212111112221121122221122211112222121211112222211211211111122112222221111111111", "positions_angstrom": [[4.499, 5.243, 8.115], [2.066, 2.888, 9.758], [6.391, 3.118, 13.708], [8.283, 6.298, 14.734], [6.125, 5.927, 10.141], [5.368, 9.921, 7.945], [5.716, 2.085, 18.124], [3.718, 6.928, 10.154], [0.874, 7.507, 11.811], [0.792, 3.009, 8.766], [7.914, 2.068, 6.491], [8.447, 5.785, 8.625], [2.76, 0.124, 5.751], [0.438, 2.083, 5.981], [9.402, 6.864, 9.371], [2.792, 8.955, 5.338], [9.548, 5.638, 12.479], [8.276, 7.627, 10.292], [1.882, 6.745, 15.273], [7.134, 6.811, 12.449], [10.331, 8.042, 8.803], [0.823, 3.657, 5.596], [6.858, 7.183, 10.893], [6.16, 1.0, 9.986], [7.121, 10.308, 12.345], [8.339, 1.852, 11.302], [2.614, 3.692, 11.079], [3.788, 9.513, 8.138], [1.086, 4.467, 8.047], [6.609, 2.054, 5.486], [2.963, 7.455, 6.168], [1.598, 4.833, 11.725], [4.731, 3.863, 5.861], [6.058, 2.165, 12.448], [4.589, 5.603, 9.709], [4.02, 1.155, 5.332], [0.124, 2.637, 14.022], [0.402, 6.576, 14.652], [5.796, 8.416, 10.736], [8.201, 5.135, 7.168], [9.337, 1.757, 5.738], [6.716, 5.608, 6.599], [0.038, 0.324, 10.805], [8.079, 3.522, 7.195], [2.84, 0.066, 7.37], [6.01, 0.874, 8.361], [3.992, 4.403, 10.566], [5.057, 2.26, 6.019], [9.622, 5.495, 6.397], [9.936, 1.782, 11.07], [6.914, 1.124, 11.462], [3.342, 8.028, 7.645], [1.396, 0.926, 5.291], [5.08, 5.308, 6.586], [4.19, 8.349, 10.778], [8.122, 5.746, 13.199], [7.493, 1.018, 7.682], [3.003, 2.608, 12.162], [1.828, 8.358, 15.788], [1.676, 6.366, 6.185], [0.175, 2.372, 12.432], [9.529, 7.088, 15.389], [10.055, 2.788, 9.773], [4.261, 6.503, 5.788], [3.417, 9.448, 9.751], [10.385, 5.823, 10.111], [0.707, 5.04, 6.535], [0.418, 5.968, 11.623], [0.707, 1.94, 7.563], [1.566, 2.86, 14.881], [5.08, 1.998, 7.632], [3.622, 8.718, 12.213], [9.029, 4.689, 21.17], [10.015, 1.246, 14.744], [2.1, 10.322, 14.136], [3.778, 2.102, 22.276], [7.278, 2.103, 22.278], [1.937, 2.097, 18.255], [5.527, 6.051, 22.651], [2.25, 8.839, 17.728], [2.078, 10.248, 19.127], [5.554, 10.134, 19.016], [1.689, 7.264, 18.742], [0.398, 10.022, 15.117], [0.274, 8.825, 20.894], [9.03, 3.247, 22.7], [3.777, 8.824, 20.891], [3.994, 4.553, 17.079], [7.033, 2.312, 15.043], [3.782, 6.103, 20.692], [6.915, 7.57, 17.87], [2.04, 4.699, 19.008], [7.272, 8.823, 20.893], [9.022, 9.937, 21.177], [7.276, 6.105, 20.692], [9.023, 0.803, 22.65], [0.639, 10.252, 17.063], [0.315, 5.745, 18.352], [5.525, 9.941, 21.18], [7.282, 3.574, 20.884], [2.027, 3.244, 22.694], [0.168, 0.976, 18.604], [8.975, 1.926, 17.944], [5.421, 3.304, 16.477], [9.026, 5.03, 19.061], [0.278, 6.105, 20.691], [5.53, 4.691, 21.169], [5.526, 0.806, 22.657], [0.274, 7.348, 22.28], [0.208, 3.987, 17.247], [3.776, 7.349, 22.28], [3.786, 10.092, 17.094], [9.022, 8.493, 22.705], [5.45, 5.162, 19.098], [3.653, 8.916, 14.165], [1.936, 5.779, 16.59], [7.243, 5.812, 18.512], [0.276, 2.101, 22.274], [2.025, 6.049, 22.647], [3.78, 3.573, 20.882], [2.026, 0.802, 22.647], [0.274, 0.854, 20.691], [7.265, 4.375, 13.271], [7.362, 0.737, 18.519], [7.272, 7.348, 22.281], [7.018, 4.516, 16.947], [2.123, 3.564, 16.794], [2.025, 9.936, 21.175], [5.617, 8.876, 17.205], [3.595, 5.926, 18.556], [4.012, 7.677, 17.746], [7.026, 10.332, 16.771], [4.757, 0.147, 14.081], [9.062, 10.194, 19.096], [3.783, 0.854, 20.693], [2.025, 8.492, 22.703], [3.829, 1.086, 18.381], [3.702, 2.13, 16.459], [7.273, 0.854, 20.694], [0.278, 3.574, 20.88], [5.523, 8.496, 22.709], [2.029, 4.688, 21.169], [9.026, 6.051, 22.649], [5.528, 3.249, 22.695], [9.684, 3.822, 14.462], [8.809, 3.423, 16.292], [4.975, 3.504, 14.448], [0.98, 9.017, 10.319], [3.144, 6.87, 14.33], [9.386, 8.696, 15.058], [9.654, 6.729, 16.977], [6.805, 10.252, 14.442], [5.446, 8.548, 15.243], [3.405, 1.809, 13.985]]}, "structure_after_r2SCAN": {"cell_angstrom": [10.5, 10.5, 28.0], "elements": "O O Si O O O O O O Si Si O Si Si Si O O O Si O O O Si O O O Si Si O O Si O O O Si O Si O O Si O O O O O Si O Si O Si Si O O Si Si Si O O O O O Si O O O O Si Si O O O O Hf O O Hf Hf O O Hf O O O Hf O O O O O O O O O Hf O O O Hf Hf O O Hf O Hf O O Hf O Hf O Hf O O O Hf O Hf Hf O O O O O Hf Hf O Hf Hf Hf Hf O O O O O O Hf O O O O Hf O O O Dy O Dy O O O Dy O Dy", "tags": "0111101110000010111110111110000101101110001000100110001101101110110101012112212111112221121122221122211112222121211112222211211211111122112222221111111111", "positions_angstrom": [[4.499, 5.243, 8.115], [2.043, 2.887, 9.772], [6.151, 2.925, 13.679], [8.126, 5.958, 14.778], [6.066, 5.877, 10.17], [5.368, 9.921, 7.945], [5.381, 1.856, 18.055], [3.659, 6.906, 10.076], [0.658, 7.387, 11.98], [0.792, 3.009, 8.766], [7.914, 2.068, 6.491], [8.447, 5.785, 8.625], [2.76, 0.124, 5.751], [0.438, 2.083, 5.981], [9.356, 6.827, 9.453], [2.792, 8.955, 5.338], [9.363, 5.394, 12.467], [8.208, 7.539, 10.387], [1.704, 6.509, 15.188], [7.025, 6.674, 12.519], [10.308, 8.011, 8.95], [0.823, 3.657, 5.596], [6.785, 7.1, 10.972], [6.116, 0.922, 9.981], [7.113, 10.158, 12.309], [8.295, 1.73, 11.24], [2.554, 3.673, 11.111], [3.788, 9.513, 8.138], [1.086, 4.467, 8.047], [6.609, 2.054, 5.486], [2.963, 7.455, 6.168], [1.496, 4.75, 11.799], [4.731, 3.863, 5.861], [5.979, 1.94, 12.431], [4.539, 5.57, 9.704], [4.02, 1.155, 5.332], [-0.164, 2.401, 13.969], [0.223, 6.237, 14.607], [5.715, 8.337, 10.867], [8.201, 5.135, 7.168], [9.337, 1.757, 5.738], [6.716, 5.608, 6.599], [0.024, 0.232, 10.769], [8.079, 3.522, 7.195], [2.84, 0.066, 7.37], [6.01, 0.874, 8.361], [3.914, 4.419, 10.606], [5.057, 2.26, 6.019], [9.622, 5.495, 6.397], [9.89, 1.682, 11.003], [6.892, 0.977, 11.432], [3.342, 8.028, 7.645], [1.396, 0.926, 5.291], [5.08, 5.308, 6.586], [4.118, 8.299, 10.744], [7.943, 5.508, 13.203], [7.493, 1.018, 7.682], [2.959, 2.555, 12.149], [1.578, 8.134, 15.644], [1.676, 6.366, 6.185], [0.095, 2.252, 12.392], [9.369, 6.841, 15.309], [10.039, 2.727, 9.75], [4.261, 6.503, 5.788], [3.422, 9.448, 9.747], [10.324, 5.749, 10.169], [0.707, 5.04, 6.535], [0.27, 5.838, 11.709], [0.707, 1.94, 7.563], [1.238, 2.652, 14.87], [5.08, 1.998, 7.632], [3.351, 8.584, 12.114], [8.658, 4.465, 21.062], [9.744, 0.958, 14.567], [1.85, 10.119, 14.03], [3.406, 1.878, 22.167], [6.906, 1.879, 22.169], [1.555, 1.859, 18.152], [5.155, 5.827, 22.542], [1.922, 8.6, 17.608], [1.723, 10.006, 19.011], [5.202, 9.905, 18.905], [1.405, 7.056, 18.697], [0.136, 9.768, 14.962], [-0.098, 8.601, 20.786], [8.659, 3.022, 22.591], [3.406, 8.6, 20.783], [3.679, 4.284, 17.037], [6.759, 2.122, 15.037], [3.41, 5.879, 20.584], [6.611, 7.37, 17.771], [1.692, 4.477, 18.907], [6.9, 8.599, 20.784], [8.65, 9.713, 21.069], [6.904, 5.88, 20.584], [8.651, 0.579, 22.542], [0.305, 9.98, 16.927], [-0.017, 5.579, 18.302], [5.154, 9.717, 21.072], [6.91, 3.35, 20.776], [1.655, 3.02, 22.585], [-0.181, 0.692, 18.471], [8.657, 1.699, 17.807], [5.102, 3.068, 16.403], [8.659, 4.833, 18.931], [-0.094, 5.881, 20.582], [5.158, 4.467, 21.06], [5.154, 0.582, 22.548], [-0.097, 7.124, 22.172], [-0.105, 3.889, 17.122], [3.404, 7.125, 22.172], [3.445, 9.867, 16.973], [8.65, 8.268, 22.596], [5.084, 4.954, 19.015], [3.401, 8.726, 14.078], [1.751, 5.612, 16.554], [6.859, 5.613, 18.436], [-0.096, 1.877, 22.166], [1.654, 5.825, 22.538], [3.408, 3.349, 20.774], [1.654, 0.578, 22.539], [-0.098, 0.63, 20.582], [6.98, 4.212, 13.247], [7.022, 0.535, 18.407], [6.9, 7.124, 22.173], [6.637, 4.332, 16.88], [1.799, 3.359, 16.763], [1.654, 9.712, 21.067], [5.308, 8.656, 17.092], [3.244, 5.723, 18.435], [3.704, 7.467, 17.636], [6.707, 10.128, 16.681], [4.488, -0.026, 13.949], [8.701, 9.966, 18.991], [3.412, 0.63, 20.585], [1.654, 8.268, 22.595], [3.484, 0.846, 18.267], [3.376, 1.897, 16.386], [6.901, 0.63, 20.585], [-0.094, 3.35, 20.772], [5.151, 8.271, 22.601], [1.658, 4.464, 21.06], [8.654, 5.827, 22.54], [5.157, 3.024, 22.587], [9.309, 3.515, 14.382], [8.481, 3.322, 16.271], [4.702, 3.261, 14.376], [0.98, 8.894, 10.475], [2.974, 6.655, 14.257], [9.196, 8.4, 14.86], [9.495, 6.663, 16.92], [6.529, 10.15, 14.353], [5.185, 8.385, 15.133], [3.083, 1.61, 13.939]]}, "notes_on_the_results": {"known_limit": "Where our DFT code holds a lanthanide's 4f shell in the core, it uses pslibrary's PAW files with an added f projector. That projector was set by agreement with VASP, so a repeat in VASP isn't wholly independent. "}, "run_times": ["melt and quench of 2 cells with the learned potential PET-MAD, 64 runs (154 atoms): 2,453 to 8,651 s each on 4 vCPUs (AMD EPYC, Intel Xeon).", "r²SCAN relaxation in our DFT code, 128 runs (154 atoms): 119 to 1,497 s each on 16 vCPUs (AMD EPYC, Intel Xeon).", "HSE06 single point in our DFT code, 4 runs (154 atoms): 420 to 805 s each on 16 vCPUs (AMD EPYC, Intel Xeon)."]}